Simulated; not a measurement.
{"property": "adsorption energy beyond DFT", "adsorbate": "SiH4", "adsorbate_name": "silane", "adsorbate_formula": "H4Si", "surface": "TiN(111), with a full layer of NH in the places of the next N", "series": ["Adsorption of the hydrides of Si, P, S and Cl on TiN(111), with a full layer of NH in the places of the next N, changing the element", "Adsorption of the chlorosilanes on TiN(111), with a full layer of NH in the places of the next N, changing the number of Cl", "Adsorption of the methylsilanes on TiN(111), with a full layer of NH in the places of the next N, changing the number of methyl groups", "Adsorption of the dimethylaminosilanes on TiN(111), with a full layer of NH in the places of the next N, changing the number of amino groups", "Adsorption of SiHx on TiN(111), with a full layer of NH in the places of the next N, changing the number of H", "Adsorption of the compounds SiX4 on TiN(111), with a full layer of NH in the places of the next N, changing the ligands", "Adsorption of SiH4 on NHx-ended nitrides, changing the nitride", "Adsorption of SiH4 on TiN(111), changing how the surface is ended"], "definition": "The energy of the slab with one adsorbate, less those of the relaxed clean slab and the free adsorbate, so that a negative one means binding. It has no zero-point, thermal or spin–orbit term.", "slab": "The slab was cut from the bulk crystal, with 7 atomic layers, of which 4 are Ti. The lowest 3 are held at the bulk's places. A held layer of O covers its back. Its cell has 48 Ti, 48 N, 12 H and 12 O, and one adsorbate on one side, which is 1.08 per nm².", "structures": "A value beyond DFT is from single points on r²SCAN+rVV10's lattice and structures, and not at its own minimum. The structure with the adsorbate is the lowest found in which it stays whole, from poses that learned potentials proposed. No atom of it is within bonding distance of the surface, and it has no ordinary hydrogen bond.", "methods": {"RPA": "Exact exchange and the RPA's correlation on PBEsol's orbitals, with PAW, cutoffs of 570 eV for the orbitals and 200 eV for the response, and the DFT code's own corrections for that cutoff and for the mesh. It takes the whole slab, without spin, in a cell 28 Å high, with a shifted 2×2 mesh, and the free adsorbate in a box. The slab has Fermi–Dirac smearing of 0.1 eV.", "the functionals": "Plane-wave PAW DFT, with a dipole correction and Gaussian smearing of 0.2 eV, extrapolated to none. r²SCAN+rVV10 relaxed the slabs at a cutoff of 570 eV with a shifted 2×2 mesh, and their energies are single points with a shifted 3×3 mesh. rev-vdW-DF2 and vdW-DF2 each relaxed the lowest structure and its references again, with no search of its own (so a looser form may be lower in it) and with the slab scaled to its own lattice, at 510 eV (570 for vdW-DF2). The free adsorbate is in a box, at Γ with 0.01 eV of smearing. The DFT code's cutoffs are the middle of a smooth edge, and its single points have its search for lower electronic states. The slab's runs have no spin."}, "known_errors": {"beyond DFT": "This sort of face and adsorbate is unchecked against measurements. In tests of convergence alone, a finer mesh or a higher response cutoff moved the RPA by 0.01 eV (1%) on average.", "the functionals": "This sort of face wasn't checked against measurements. On others r²SCAN+rVV10 mostly bound small adsorbates too strongly, with mean errors of 23% for atoms, radicals and CO on bare metals, 31% for other molecules there and 41% on bare conducting compounds. Against the RPA on its own structures, on Cu, Ru, Mo and TiN, r²SCAN+rVV10 bound molecules more strongly by 0.42 eV on average (44%, in 38 cases), and atoms and radicals by 0.45 eV (12%, in 17). rev-vdW-DF2 did so by 21% and 13%. In 70 random cases, two searches that were at least as thorough as this one differed by over 0.05 eV in five (by up to 1.2 eV, or about 50%), and in a sixth only one of them found a minimum with the molecule whole. So a lower structure is missed in a few per cent or more. In 25 cases, 1.3 to 2 times the area moved the energy by 0.02 eV on average (1%), and 0.19 at most. On ten metallic faces two more held layers moved CO's and O's energies by 0.06 eV on average (2%), and by 0.13 at most."}, "notes": ["The full, ordered layer is an idealised ending."], "adsorption_energy_eV": {"RPA": -0.16, "r²SCAN+rVV10": -0.21, "rev-vdW-DF2": -0.2, "vdW-DF2": -0.21}, "agreement": "All the methods agree on the sign.", "structure": {"about": "In Å, from the slab's nearest atom, with z along the outward normal.", "cell_ang": [[10.347, 0.0, 0.0], [-5.174, 8.961, 0.0], [0.0, 0.0, 27.0]], "adsorbate": ["Si -0.89 -1.52 2.39", "H -0.89 -1.52 3.87", "H -1.59 -2.73 1.90", "H 0.51 -1.52 1.90", "H -1.59 -0.31 1.90"], "nearest_atoms_of_the_slab": ["H 0.00 0.00 0.00", "H -2.66 -1.53 0.00", "H 0.00 -3.07 0.00", "H -2.61 1.45 0.01", "H 2.56 -1.53 0.01", "H -2.61 -4.52 0.01", "N -2.61 -1.52 -1.01", "N -0.02 -0.03 -1.01", "N -0.02 -3.02 -1.01", "N -2.60 1.46 -1.01", "N -2.60 -4.51 -1.01", "N 2.57 -1.52 -1.01"]}, "run_times": ["the RPA on PBEsol's orbitals, in the DFT code, 2 runs (120 to 125 atoms): 218 to 220 s each on one H200.", "the RPA on PBEsol's orbitals, for the free adsorbate, in the DFT code (5 atoms): 13 s on one H200."]}